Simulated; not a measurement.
{"formula": "SiC", "crystal": "4H-SiC", "space_group": "P6_3mc", "property": "how much a point defect lowers the lattice thermal conductivity", "of": {"defect": "Al on C's site", "site": "2b (0.3333, 0.6667, 0.4381)", "charge": 4, "unpaired_electrons": 1, "guest's_distance_from_that_site_in_r²SCAN_Å": 1.57, "masses_amu": {"Al": 27.0, "C": 12.0}, "1e20_per_cm3_as_percent_of_the_atoms": 0.1}, "series": ["Defects on C's site in 4H-SiC, at a charge of +4, as scatterers of heat", "Al on C's site in 4H-SiC, at each charge, as a scatterer of heat", "Al on C's site in different crystals, at a charge of +4, as a scatterer of heat"], "method": {"programs": "VASP 6.6.1 for the forces, phono3py 4.13 for three-phonon scattering and the Boltzmann equation, FourPhonon 1.3 for four-phonon scattering, and our own scripts for the sum over the three lowest branches, isotope scattering (by Tamura's formula), relaxations, force constants and T-matrix", "steps": ["The defect's spin and starting structure were taken from a separate search of ours in VASP, among several structures. By that search's energies in r²SCAN, set against HSE06's band edges, this is its stable charge for Fermi levels from 0.11 to 0.43 eV above the valence-band top, in a gap of 3.14 eV.", "It was relaxed in r²SCAN in supercells of 72 and 256 sites, and from r²SCAN's structure in HSE06 and in PBEsol in 72, each at that method's own lattice constants, in a uniform background charge, with its spin held. Since one k-point can distort a defect in the small supercell, r²SCAN relaxed it there with 3 symmetric ones, and the force that one alone then leaves was taken out of the other two methods' relaxations. Its distances and stretching constants are given for the large supercell in r²SCAN, and for the small one in the other two. ", "In each of those, force constants were calculated for the guest and its first neighbours, and for any far-moved or spin-bearing atoms and their neighbours, by moves of ±0.02 Å, with symmetry used for equivalent atoms. In r²SCAN's small supercell that was done for the nearest 20 atoms, out to about the second neighbours, and every method takes the outer ones' part from there. HSE06 and PBEsol take the change from the small supercell to the large one from r²SCAN. Further out, to about 8 Å, the change in the force constants comes from the defect's strain and the pure crystal's third-order constants.", "Each phonon's rate of scattering is the T-matrix's, which holds to all orders for one defect in an endless crystal (after Mingo and others, 2010). It's averaged over the defect's orientations, multiplied by the concentration, and added to the phonon's other rates. A rate that is given for a frequency is a weighted mean over the phonons within about 12% of it, each scaled to it as the fourth power (or within about 20% and as the square, for the pure crystal's). So near a sharp resonance it can be far from the rate at that very frequency. Mass and bonds interfere, so their separate parts don't add up to the whole. A resonance here is a frequency at which one scattering channel's phase shift rises through an odd multiple of π/2, where that channel scatters as strongly as it can. It may be sharp or very broad, and is counted only if the shift goes on by at least 0.1π before it falls back. The shifts are found with the crystal's spectrum smoothed over about 0.2% of its highest frequency, so a resonance that needs a sharper feature of that spectrum, such as a flat band's edge, isn't counted. In 200 tests on coarser grids of frequencies and wavevectors, 96% gave the same result within 3%. In the others the lowest resonance moved by up to 60%, or was found on only one grid.", "The pure crystal was relaxed in each method, at 0 K and with no thermal expansion. HSE06's was relaxed in r²SCAN with the hybrid's change in the forces and stress added, as found in a supercell of 72 atoms.", "Its harmonic force constants come from moving each atom by ±0.02 Å, in r²SCAN in a supercell of 256 atoms. HSE06's and PBEsol's are those, plus the method's own difference from r²SCAN in 72 atoms. Each supercell has one k-point, away from Γ, and a cutoff of 420 eV. The dipoles' long-range part has VASP's Born charges in PBEsol, and the electronic permittivity in r²SCAN from our DFT code. It's multiplied by 1.02 in HSE06 and 0.92 in PBEsol, as fitted to their distant force constants.", "Its third- and fourth-order constants were fitted to the forces in small, randomly shaken supercells, in r²SCAN and in PBEsol. HSE06 has no fit of its own. It takes r²SCAN's, with the third order multiplied by 1.03, the ratio of the two methods' cubic forces in one shaken supercell.", "The conductivity is the lattice's alone, with three-phonon, four-phonon and natural isotope scattering, and is a mean over directions unless one is named. Relaxation times were summed over a mesh of 3,703 wavevectors, except in the three lowest branches, which our own script summed over 6,000 distinct ones that crowd towards Γ. There the three- and four-phonon rates are interpolated, with the three-phonon ones near Γ calculated on meshes two and four times as fine. For longer waves than were calculated, both are taken to fall as the square of the frequency. What the full solution of the Boltzmann equation adds to the relaxation times' result was taken from a mesh of 1,125 wavevectors, and the tunnelling between branches was added."], "known_error": "This method missed our pass mark against measurements at 300 K. For 11 impurities that give few free carriers, r²SCAN's added thermal resistivity is typically off by a factor of 1.6, either way, where the mark was 1.5. The worst three are off by 2.5 to 3, and the conductivity itself typically by 22%. Of 21 pairs of their samples that differ clearly, 15 are in the right order. A twelfth impurity gave no result. It's much worse for dopants that give free carriers. For five in Si, 3C-SiC and GaN, the measured added resistivity is typically four times r²SCAN's, and can be far more, probably because the carriers' own scattering is left out. So these values aren't those of a crystal with that many free carriers. The change in the force constants is cut off beyond the nearest atoms, in every method alike. Against r²SCAN's own forces for a frozen sound wave, on ten dopants, that put the bonds' part of the scattering off by about 10% in the middle of the acoustic band, and by a typical factor of 1.5 (2.7 at worst) at the lowest frequencies tested, either way. Against published calculations of 12 defects, r²SCAN's added resistivity is within 40% for nine. For three shallow dopants it's about two to four times smaller than theirs, which we haven't explained."}, "results": {"r²SCAN": {"mean_conductivity_at_300_K_without_free_carriers_W_per_m_K": {"pure": 412, "1e17 per cm³": 409, "1e18 per cm³": 382, "1e19 per cm³": 270, "1e20 per cm³": 116, "1e21 per cm³": 34.8}, "defects_per_cm3_that_lower_it_by": {"a tenth": 1.5e+18, "half": 2.5e+19}, "with_1e20_defects_per_cm3": {"fall_at_300_K_percent": 72, "added_thermal_resistivity_at_300_K_m_K_per_kW": 6.2, "conductivity_at_300_K_with_part_of_the_scattering_W_per_m_K": {"the change of mass alone": 358, "the change of the bonds alone": 118}, "other_conductivities_W_per_m_K": {"across c, at 300 K": {"pure": 438, "with_defects": 118}, "along c, at 300 K": {"pure": 360, "with_defects": 111}, "at 200 K": {"pure": 898, "with_defects": 175}, "at 400 K": {"pure": 260, "with_defects": 90.8}, "at 600 K": {"pure": 150, "with_defects": 66.6}, "with boundaries that limit free paths to 20 nm, at 300 K": {"pure": 32.1, "with_defects": 20.4}, "with boundaries that limit free paths to 100 nm, at 300 K": {"pure": 93.8, "with_defects": 36.6}, "with boundaries that limit free paths to 1000 nm, at 300 K": {"pure": 233, "with_defects": 57.0}}, "below_which_half_of_the_heat_is_carried_by_relaxation_times_at_300_K": {"frequency_THz": {"pure": 5.1}, "free_path_nm": {"pure": 700}}, "mean_scattering_rates_of_phonons_at_300_K_per_ns": {"2 THz": {"by_the_defects": 2.1, "by_their_mass_alone": 0.021, "by_their_bonds_alone": 2.0, "in_the_pure_crystal": 1.9}, "3 THz": {"by_their_mass_alone": 0.11, "in_the_pure_crystal": 6.6}, "4 THz": {"by_their_mass_alone": 0.38, "in_the_pure_crystal": 6.6}, "6 THz": {"by_the_defects": 310, "by_their_mass_alone": 2.5, "by_their_bonds_alone": 360, "in_the_pure_crystal": 22}, "8 THz": {"by_the_defects": 200, "by_their_bonds_alone": 190, "in_the_pure_crystal": 30}, "12 THz": {"by_the_defects": 210, "by_their_mass_alone": 11, "by_their_bonds_alone": 200}}}, "lowest_resonance": {"frequency_THz": 5.0}, "the_guest's_neighbours": [{"to": "3 C", "distance_Å": 2.0, "stretching_constant_eV_per_Å2": 7.5}, {"to": "2 Si", "distance_Å": 2.3, "stretching_constant_eV_per_Å2": 9.9}, {"to": "1 Si", "distance_Å": 2.36, "stretching_constant_eV_per_Å2": 8.1}, {"to": "1 Si", "distance_Å": 2.5, "stretching_constant_eV_per_Å2": 6.3}, {"to": "1 Si", "distance_Å": 3.74, "stretching_constant_eV_per_Å2": 0.3}], "C's_neighbours_in_the_pure_crystal": [{"to": "3 Si", "distance_Å": 1.88, "stretching_constant_eV_per_Å2": 10.3}, {"to": "1 Si", "distance_Å": 1.89, "stretching_constant_eV_per_Å2": 9.6}], "principal_stiffnesses_against_moving_that_atom_alone_eV_per_Å2": {"Al": [14.3, 21.5, 22.8], "C in the pure crystal": [25.0, 25.5, 25.5]}}, "HSE06": {"mean_conductivity_at_300_K_without_free_carriers_W_per_m_K": {"pure": 454, "1e17 per cm³": 449, "1e18 per cm³": 413, "1e19 per cm³": 280, "1e20 per cm³": 114, "1e21 per cm³": 33.4}, "defects_per_cm3_that_lower_it_by": {"a tenth": 1.1e+18, "half": 2e+19}, "with_1e20_defects_per_cm3": {"fall_at_300_K_percent": 75, "added_thermal_resistivity_at_300_K_m_K_per_kW": 6.5, "conductivity_at_300_K_with_part_of_the_scattering_W_per_m_K": {"the change of mass alone": 391, "the change of the bonds alone": 116}, "other_conductivities_W_per_m_K": {"across c, at 300 K": {"pure": 482, "with_defects": 117}, "along c, at 300 K": {"pure": 396, "with_defects": 110}, "at 200 K": {"pure": 973, "with_defects": 167}, "at 400 K": {"pure": 287, "with_defects": 91.3}, "at 600 K": {"pure": 165, "with_defects": 68.2}, "with boundaries that limit free paths to 20 nm, at 300 K": {"pure": 33.0, "with_defects": 20.9}, "with boundaries that limit free paths to 100 nm, at 300 K": {"pure": 98.2, "with_defects": 37.6}, "with boundaries that limit free paths to 1000 nm, at 300 K": {"pure": 251, "with_defects": 57.0}}, "below_which_half_of_the_heat_is_carried_by_relaxation_times_at_300_K": {"frequency_THz": {"pure": 5.1}, "free_path_nm": {"pure": 820}}, "mean_scattering_rates_of_phonons_at_300_K_per_ns": {"2 THz": {"by_the_defects": 2.6, "by_their_mass_alone": 0.021, "by_their_bonds_alone": 2.5, "in_the_pure_crystal": 1.8}, "3 THz": {"by_their_mass_alone": 0.11, "in_the_pure_crystal": 6.0}, "4 THz": {"by_their_mass_alone": 0.38, "in_the_pure_crystal": 5.9}, "6 THz": {"by_the_defects": 260, "by_their_mass_alone": 2.5, "by_their_bonds_alone": 310}, "8 THz": {"by_the_defects": 210, "by_their_bonds_alone": 200, "in_the_pure_crystal": 30}, "12 THz": {"by_the_defects": 210, "by_their_mass_alone": 11, "by_their_bonds_alone": 200, "in_the_pure_crystal": 91}}}, "lowest_resonance": {"frequency_THz": 4.7}, "the_guest's_neighbours": [{"to": "3 C", "distance_Å": 1.99, "stretching_constant_eV_per_Å2": 8.1}, {"to": "3 Si", "distance_Å": 2.31, "stretching_constant_eV_per_Å2": 9.5}, {"to": "1 Si", "distance_Å": 3.71, "stretching_constant_eV_per_Å2": 0.6}], "C's_neighbours_in_the_pure_crystal": [{"to": "3 Si", "distance_Å": 1.88, "stretching_constant_eV_per_Å2": 10.8}, {"to": "1 Si", "distance_Å": 1.89, "stretching_constant_eV_per_Å2": 10.1}], "principal_stiffnesses_against_moving_that_atom_alone_eV_per_Å2": {"Al": [14.4, 21.4, 22.9], "C in the pure crystal": [25.8, 26.3, 26.3]}}, "PBEsol": {"mean_conductivity_at_300_K_without_free_carriers_W_per_m_K": {"pure": 415, "1e17 per cm³": 410, "1e18 per cm³": 375, "1e19 per cm³": 257, "1e20 per cm³": 110, "1e21 per cm³": 33.1}, "defects_per_cm3_that_lower_it_by": {"a tenth": 1.1e+18, "half": 2.1e+19}, "with_1e20_defects_per_cm3": {"fall_at_300_K_percent": 74, "added_thermal_resistivity_at_300_K_m_K_per_kW": 6.7, "conductivity_at_300_K_with_part_of_the_scattering_W_per_m_K": {"the change of mass alone": 360, "the change of the bonds alone": 112}, "other_conductivities_W_per_m_K": {"across c, at 300 K": {"pure": 440, "with_defects": 112}, "along c, at 300 K": {"pure": 363, "with_defects": 104}, "at 200 K": {"pure": 888, "with_defects": 162}, "at 400 K": {"pure": 262, "with_defects": 86.3}, "at 600 K": {"pure": 151, "with_defects": 63.5}, "with boundaries that limit free paths to 20 nm, at 300 K": {"pure": 31.6, "with_defects": 20.0}, "with boundaries that limit free paths to 100 nm, at 300 K": {"pure": 92.0, "with_defects": 35.6}, "with boundaries that limit free paths to 1000 nm, at 300 K": {"pure": 230, "with_defects": 54.5}}, "below_which_half_of_the_heat_is_carried_by_relaxation_times_at_300_K": {"frequency_THz": {"pure": 4.9}, "free_path_nm": {"pure": 850}}, "mean_scattering_rates_of_phonons_at_300_K_per_ns": {"2 THz": {"by_the_defects": 2.7, "by_their_mass_alone": 0.024, "by_their_bonds_alone": 2.5, "in_the_pure_crystal": 2.2}, "3 THz": {"by_their_mass_alone": 0.13, "in_the_pure_crystal": 6.0}, "4 THz": {"by_their_mass_alone": 0.45, "in_the_pure_crystal": 5.8}, "6 THz": {"by_the_defects": 320, "by_their_mass_alone": 3.3, "by_their_bonds_alone": 340}, "8 THz": {"by_the_defects": 190, "by_their_mass_alone": 18, "in_the_pure_crystal": 35}, "12 THz": {"by_the_defects": 210, "by_their_mass_alone": 9.8, "by_their_bonds_alone": 200}}}, "lowest_resonance": {"frequency_THz": 4.6}, "the_guest's_neighbours": [{"to": "3 C", "distance_Å": 2.01, "stretching_constant_eV_per_Å2": 7.4}, {"to": "1 Si", "distance_Å": 2.31, "stretching_constant_eV_per_Å2": 9.5}, {"to": "2 Si", "distance_Å": 2.32, "stretching_constant_eV_per_Å2": 8.7}, {"to": "1 Si", "distance_Å": 3.66, "stretching_constant_eV_per_Å2": 0.4}], "C's_neighbours_in_the_pure_crystal": [{"to": "3 Si", "distance_Å": 1.88, "stretching_constant_eV_per_Å2": 10.4}, {"to": "1 Si", "distance_Å": 1.9, "stretching_constant_eV_per_Å2": 9.7}], "principal_stiffnesses_against_moving_that_atom_alone_eV_per_Å2": {"Al": [12.9, 20.1, 21.2], "C in the pure crystal": [23.9, 24.5, 24.5]}}}, "structure": {"host": {"cell_in_Å": {"r²SCAN": {"a": 3.076, "c": 10.071}, "HSE06": {"a": 3.069, "c": 10.048}, "PBEsol": {"a": 3.079, "c": 10.08}}, "sites_in_r²SCAN": [["Si", "2a", 0.0, 0.0, 0.0], ["Si", "2b", 0.3333, 0.6667, 0.25], ["C", "2a", 0.0, 0.0, 0.1874], ["C", "2b", 0.3333, 0.6667, 0.4381]], "starting_structure": "a calculated one from the Alexandria database"}, "the_guest's_place_in_r²SCAN_as_fractions_of_the_cell": [0.321, 0.658, 0.594], "nearby_atoms_in_r²SCAN_in_Å_from_the_guest_with_x_along_a_and_y_in_the_plane_of_a_and_b": [["Al", 0.0, 0.0, 0.0], ["C", 0.02, -1.76, 0.96], ["C", -1.51, 0.9, 0.95], ["C", 1.53, 0.89, 0.92], ["Si", 0.07, -2.07, -0.99], ["Si", -1.76, 1.11, -0.99], ["Si", 1.85, 1.09, -0.97], ["Si", -1.61, -0.93, 1.68], ["Si", 1.65, -0.94, 1.67], ["Si", 0.01, 1.91, 1.67]]}, "notes": {"on all the methods": ["These values are for this defect alone, spread at random, with no clusters or precipitates. The higher concentrations may be far more than the crystal can dissolve.", "A charged defect comes with free carriers or with other defects that balance its charge, and their own scattering is left out, as is any heat that carriers conduct. For a shallow dopant, the free carriers can scatter more than the dopant does.", "The charge's pull on the ions is included only within the supercell. In 16 tests in r²SCAN, carrying it on to 11 Å by Coulomb's law typically raised the added resistivity by about 10% (from −4 to +21%), so it's probably a little low here, unless other charges screen that pull. The rates at the lowest frequencies typically rose by half, and at most nearly threefold, while some others fell. In 56 more tests it moved the lowest resonance by over 10% in about a tenth, and at most by a factor of two.", "Scattering by the defect's spin, or by its hopping between equivalent distortions, is left out.", "In r²SCAN the guest has moved 1.6 Å off the site of the C that it replaces, so it isn't a plain substitution, and is more like an interstitial beside a vacancy.", "Spin–orbit coupling is left out.", "In r²SCAN, the added resistivity at 1e20 per cm³ changes by 4.4% without the finest mesh of wavevectors, by relaxation times, and by 4.6% if the second neighbours' own force constants come from the strain alone.", "The pure crystal's own force constants and scattering rates were calculated once beforehand, in 392 core-hours, which the runs below leave out.", "VASP prints its BRMIX warning once in a charged cell's first, rough run, since that starts from neutral atoms' density. That one is harmless."], "on HSE06": ["Left free, it lost some of the symmetry of r²SCAN's structure in the small supercell, but gained under 1 meV by that. The single k-point lacks that symmetry too and is the likely cause, so it was relaxed again with the symmetry held, and that is the structure used."], "on PBEsol": ["Its highest filled level lies only 0.26 eV below the lowest empty one of that spin. The force constants are sensitive to that gap, and phonons may also scatter by exciting the electrons, which is left out."]}, "run_times": ["r²SCAN relaxation in VASP, 3 runs (72 to 256 atoms): 1,152 to 2,965 s each on 32 vCPUs (AMD EPYC, Intel Xeon).", "r²SCAN relaxation in VASP (72 atoms): 104 s on 16 vCPUs (AMD EPYC).", "r²SCAN force constants in VASP, 3 runs (72 atoms): 1,205 to 2,162 s each on 16 vCPUs (AMD EPYC, Intel Xeon).", "the change in the force constants, and the supercell's stability, 4 runs: 2 to 3 s each on 4 vCPUs (AMD EPYC, Intel Xeon).", "r²SCAN force constants in VASP, 12 runs (256 atoms): 2,434 to 4,934 s each on 32 vCPUs (AMD EPYC, Intel Xeon).", "the change in the force constants, matched between the supercells, 3 runs: 1 to 2 s each on 4 vCPUs (Intel Xeon).", "the T-matrix, and the Boltzmann equation in phono3py, 3 runs: 252 to 340 s each on 16 vCPUs (AMD EPYC, Intel Xeon).", "the scattering's phase shifts, for any resonances, 3 runs: 70 to 116 s each on 16 vCPUs (AMD EPYC, Intel Xeon).", "HSE06 relaxation in VASP, 2 runs (72 atoms): 708 to 820 s each on 16 vCPUs (AMD EPYC, Intel Xeon).", "HSE06 single point, with the orbitals' phases, in VASP (72 atoms): 364 s on 16 vCPUs (AMD EPYC).", "HSE06 force constants in VASP, 4 runs (72 atoms): 1,537 to 2,365 s each on 16 vCPUs (AMD EPYC).", "PBEsol relaxation in VASP (72 atoms): 233 s on 16 vCPUs (AMD EPYC).", "PBEsol force constants in VASP (72 atoms): 1,506 s on 16 vCPUs (AMD EPYC)."]}